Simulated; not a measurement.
{"formula": "C22H32Cl2Cu2N6O10", "space_group": "P-1", "property": "band gap", "method": {"name": "HSE06, without phonons or spin–orbit coupling", "program": "dft", "known_error": "In our tests on nine magnetic oxides of copper, HSE06's gap was always wider than the measured one, by 1.4 eV on average."}, "notes": ["Excitations within a partly filled d shell can absorb light far below this gap.", "Coordinates of k are in the reciprocal axes of the conventional cell.", "The remaining notes are on the crystal's structure and ground state.", "r²SCAN+rVV10 can choose the wrong magnetic order, or give one to a crystal that really has none."], "structure": {"cell": {"a": 7.127, "b": 8.532, "c": 10.71, "alpha": 92.99, "beta": 97.91, "gamma": 93.47}, "sites": [["N", "2i", 0.0255, 0.4419, 0.1271], ["N", "2i", 0.1337, 0.1103, 0.1952], ["N", "2i", 0.2811, 0.2398, 0.4223], ["H", "2i", 0.0303, 0.2729, 0.9798], ["H", "2i", 0.0082, 0.078, 0.1392], ["H", "2i", 0.0271, 0.9932, 0.3394], ["H", "2i", 0.0713, 0.4958, 0.8325], ["H", "2i", 0.0944, 0.7935, 0.4702], ["H", "2i", 0.1834, 0.7341, 0.9525], ["H", "2i", 0.1905, 0.8858, 0.2666], ["H", "2i", 0.2239, 0.889, 0.6908], ["H", "2i", 0.2379, 0.0975, 0.1395], ["H", "2i", 0.2283, 0.6329, 0.1674], ["H", "2i", 0.2763, 0.4909, 0.0509], ["H", "2i", 0.3293, 0.0127, 0.4839], ["H", "2i", 0.412, 0.718, 0.8318], ["H", "2i", 0.417, 0.2424, 0.6043], ["H", "2i", 0.4528, 0.072, 0.3594], ["H", "2i", 0.4585, 0.4458, 0.7534], ["Cu", "2i", 0.1475, 0.3316, 0.2779], ["C", "2i", 0.0741, 0.6559, 0.983], ["C", "2i", 0.1599, 0.0034, 0.2997], ["C", "2i", 0.1653, 0.5569, 0.0856], ["C", "2i", 0.1783, 0.7206, 0.5328], ["C", "2i", 0.2116, 0.5694, 0.4829], ["C", "2i", 0.2473, 0.7711, 0.6559], ["C", "2i", 0.3107, 0.4683, 0.5676], ["C", "2i", 0.3185, 0.0762, 0.3975], ["C", "2i", 0.3407, 0.3094, 0.5315], ["C", "2i", 0.3535, 0.6748, 0.7367], ["C", "2i", 0.3813, 0.5247, 0.6921], ["O", "2i", 0.1514, 0.5326, 0.3644], ["O", "2i", 0.1949, 0.2149, 0.7928], ["O", "2i", 0.2642, 0.0128, 0.9321], ["O", "2i", 0.4141, 0.2683, 0.9796], ["O", "2i", 0.496, 0.1086, 0.8103], ["Cl", "2i", 0.3431, 0.1516, 0.8785]], "relaxed_in": "r²SCAN+rVV10", "starting_structure": "a measured one from the Crystallography Open Database"}, "values": {"band_gap_eV": 3.21, "gap_type": "indirect, but nearly direct", "valence_top_at": "zone-boundary point k = (0.5, 0, 0)", "conduction_bottom_at": "zone-boundary point k = (0.5, −0.5, 0)", "least_direct_gap_eV": 3.23, "least_direct_gap_at": "zone-boundary point k = (0.5, −0.5, 0)", "sizes_of_the_largest_moments_within_atomic_spheres_μB": {"Cu": 0.68}}, "ground_state": {"method": "r²SCAN+rVV10", "program": "dft", "energy_above_hull_meV_per_atom": 423, "band_gap_eV": 1.66, "magnetic_order": "antiferromagnetic"}, "run_times": {"this_property": ["HSE06 single point with band energies (74 atoms, 12 k-points, bands at 6 k-points, spin-polarised): 2.0 min on 32 vCPUs (Intel Xeon)."]}}